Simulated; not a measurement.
{"formula": "Ba2SrO3", "space_group": "Fddd", "property": "surface energy and band edges", "of": {"face": "(1 0 2)", "termination": "half a plane of Ba2O2, with BaSrO2 at 0.57 Å beneath it as cut"}, "method": {"name": "r²SCAN on a slab, with HSE06 for the band edges that are marked so", "program": "dft", "known_error": "In our tests on ten faces, ionisation energies were on average 0.4 eV off in HSE06 and 0.8 in r²SCAN, and up to 1.1 and 1.7 too low (MgO), and seven faces' affinities 0.3 and 0.4 eV off on average, and up to 0.9 and 1.2; the surface energy is untested."}, "notes": ["The band edges are the crystal's own, and leave out the face's states in the gap.", "The cut leaves half of one plane on each side, and a face that ends in a whole plane can have very different values.", "The cut breaks 10.7 Ba–O (2.67 to 2.83 Å) and 6.7 Sr–O (2.63 Å) bonds per nm², for the two new faces together.", "The slab is bare and stoichiometric. A learned potential (PET-OMat) chose its cut and starting positions, from which r²SCAN relaxed it, with its middle held. A reconstruction may have been missed.", "The remaining notes are on the crystal's structure and ground state.", "The gap in r²SCAN is typically 20 to 30% too narrow, by our tests."], "caution": "Some of these results are doubtful; see the notes after them.", "values": {"surface_energy_J_per_m2": 0.61, "ionisation_energy_eV": 3.27, "electron_affinity_eV": 0.57, "ionisation_energy_hse06_eV": 3.88, "electron_affinity_hse06_eV": 0.21, "gap_at_face_eV": 2.48, "empty_surface_states_below_conduction_bottom_eV": 0.22, "tensile_surface_stress_averaged_over_directions_N_per_m": 0.8, "outer_atoms_move_out_from_slab_middle_A": {"Ba": 0.09, "O": -0.28}}, "structure": {"origin_choice": 2, "cell": {"a": 7.67, "b": 10.831, "c": 22.971}, "sites": [["Ba", "16g", 0.125, 0.125, 0.0405], ["Ba", "16g", 0.125, 0.125, 0.3771], ["Sr", "16g", 0.125, 0.125, 0.5422], ["O", "16e", 0.3887, 0.125, 0.125], ["O", "32h", 0.1187, 0.3687, 0.7116]], "relaxed_in": "r²SCAN", "starting_structure": "a calculated one from the Alexandria database", "slab": {"atoms": 144, "thickness_A": 19.1, "surface_cell": {"a": 10.83, "b": 14.83, "gamma": 68.6}}}, "ground_state": {"method": "r²SCAN", "program": "dft", "energy_above_hull_meV_per_atom": 19, "magnetic_order": "none"}, "notes_on_the_results": {"notes": ["The lowest of the face's empty states lies only 0.78 eV under the vacuum level, and so may reach well outside the face.", "Another cut of this face gives 0.56 J/m²."]}, "run_times": {"this_property": ["The learned potential PET-OMat, first guess at the structure, which DFT may not use (24 atoms): 8 s on 4 vCPUs (AMD EPYC).", "The learned potential PET-OMat, screening and relaxations of candidate slabs, 4 runs: from 82 s (at most 128 atoms, 1 face) to 4.7 min (at most 128 atoms, 14 faces) on 16 vCPUs, summing to 10 min.", "r²SCAN relaxation in a fixed cell, 8 runs (cell with vacuum): from 33 s (48 atoms, 6 k-points, 5 steps) to 1.8 min (96 atoms, 4 k-points, 6 steps) on 16 vCPUs, summing to 10 min.", "r²SCAN single point, 12 runs: from 8 s (24 atoms, 36 k-points) to 3.1 min (144 atoms, 4 k-points, cell with vacuum) on 16 vCPUs, summing to 14 min.", "r²SCAN single point, 3 runs: from 33 s (24 atoms, 30 k-points) to 39 s (48 atoms, 2 k-points, cell with vacuum) on 4 vCPUs (Intel Xeon), summing to 1.8 min.", "r²SCAN single point with band energies, 4 runs (cell with vacuum): from 2.2 min (72 atoms, 6 k-points, bands at 17 k-points) to 7.2 min (144 atoms, 4 k-points, bands at 10 k-points) on 16 vCPUs (Intel Xeon), summing to 20 min.", "r²SCAN single point with band energies (24 atoms, 25 k-points, bands at 1 k-point): 31 s on 4 vCPUs (Intel Xeon).", "HSE06 single point with band energies (24 atoms, 25 k-points, bands at 3 k-points): 44 s on 16 vCPUs (Intel Xeon).", "HSE06 single point, 4 runs (2 k-points, cell with vacuum): from 40 s (48 atoms) to 5.3 min (96 atoms) on 16 vCPUs (Intel Xeon), summing to 13 min.", "Together these used 18 vCPU-hours.", "These runs were for 4 cuts of its faces together."]}}